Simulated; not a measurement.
{"formula": "Li2WO4", "space_group": "R-3", "property": "relaxed structure and ground state", "method": {"name": "B3LYP", "program": "dft", "in_general": "The crystal is relaxed with density functional theory in a plane-wave PAW code, using B3LYP, a hybrid functional that was fitted to molecules, with a fifth of exact exchange, with spin. DFT starts from a learned potential's guess (PET-MAD or PET-OMat) where that lies near the starting structure, and from the starting structure too where the guess goes far. A few collinear magnetic orders are tried wherever a moment survives, and the relaxation keeps the starting symmetry unless such an order lowers it. All this is at 0 K, for perfectly ordered crystals, without zero-point energy, spin–orbit coupling, a Hubbard U or long-range dispersion forces. Here r²SCAN relaxes each crystal first and searches its magnetic orders. B3LYP then relaxes it again on a coarser k-mesh, and its energy is corrected to the usual mesh by the change that r²SCAN shows between the two. In HSE06, where we tested it, that leaves an error of about 2 meV per atom in an insulator, and up to 20 in a metal. Where both functionals give a crystal no moments and a gap of over 0.15 eV, and r²SCAN shows that the coarser mesh displaces its structure, that is corrected in the same way."}, "values": {"volume_Å3_per_atom": 13.92, "density_g_per_cm3": 4.46, "formation_energy_eV_per_atom": -2.523, "band_gap_eV": 7.06, "least_direct_gap_eV": 7.11, "magnetic_order": "none"}, "structure": {"cell": {"a": 14.486, "c": 9.65}, "sites": [["Li", "18f", 0.0164, 0.21, 0.4137], ["Li", "18f", 0.0203, 0.2132, 0.0852], ["W", "18f", 0.0166, 0.2125, 0.7497], ["O", "18f", 0.0005, 0.3265, 0.7483], ["O", "18f", 0.0866, 0.2129, 0.9026], ["O", "18f", 0.0845, 0.2108, 0.5963], ["O", "18f", 0.0965, 0.209, 0.2492]], "relaxed_in": "B3LYP", "starting_structure": "a measured one from the Crystallography Open Database", "before_relaxation": {"space_group": "R-3", "cell": {"a": 14.361, "c": 9.602}, "sites": [["Li", "18f", 0.014, 0.205, 0.409], ["Li", "18f", 0.027, 0.214, 0.089], ["W", "18f", 0.0204, 0.2157, 0.7493], ["O", "18f", 0.001, 0.3285, 0.7498], ["O", "18f", 0.0909, 0.2147, 0.9007], ["O", "18f", 0.097, 0.2205, 0.5972], ["O", "18f", 0.0995, 0.2112, 0.25]]}}, "measured": ["Measured at an unlisted temperature: a = 14.361 Å and c = 9.602 Å (Zachariasen and Plettinger, Acta Crystallographica 14, 229, 1961; COD 2310515). The relaxed volume is 2.3% larger. In the measured cell, the relaxed fractional coordinates put every atom within 0.17 Å of its measured place."], "notes_on_the_results": {"notes": ["Relaxed Li₂WO₄: space group R-3, 42 atoms in the primitive cell, 13.92 Å³ per atom, 4.46 g/cm³", "Neighbours: Li1 and Li2 have 4 O at 1.95 to 2.02 Å [LiO₄ tetrahedron, angles 103 to 116°]. W has 4 O (3 at 1.78 and 1 at 1.79 Å) [WO₄ tetrahedron]. O1, O2, O3 and O4 have 1 W at 1.78 to 1.79 Å and 2 Li at 1.95 to 2.02 Å. The shortest Li–Li distance is 3.17 Å and Li–W 3.24 Å.", "Formation energy: −2.523 eV per atom, from bcc Li (space group Im-3m), bcc W (space group Im-3m) and O₂ molecules.", "Magnetism: no moments.", "r²SCAN had relaxed the crystal to 13.49 Å³ per atom.", "Band gap (B3LYP): 7.06 eV, indirect, from Γ to a point near k = (0.04, 0.95, 0.02). The least direct gap is 7.11 eV, at a point near k = (0.07, 0, 0.27). On this structure r²SCAN's gap is 5.65 eV, and its least direct gap is 5.69 eV. Here k is in the reciprocal axes of the conventional cell."]}, "run_times": {"this_calculation": ["The learned potential PET-MAD, first guess at the structure, which DFT may not use (42 atoms): 15 s on 4 vCPUs (AMD EPYC).", "r²SCAN single point, 3 runs (42 atoms): from 7 s (3×3×3 k-mesh, spin-polarised) to 7 s (80 k-points) on 16 vCPUs (AMD EPYC), summing to 21 s.", "r²SCAN single point (42 atoms, 2×2×2 k-mesh): 7 s on 4 vCPUs (AMD EPYC).", "r²SCAN relaxation (42 atoms, 3×3×3 k-mesh, 5 steps): 12 s on 16 vCPUs (AMD EPYC).", "B3LYP relaxation (42 atoms, 2×2×2 k-mesh, 6 steps): 99 s on 16 vCPUs (AMD EPYC).", "r²SCAN single point with band energies, 3 runs (42 atoms, 3×3×3 k-mesh): from 11 s (bands at 19 k-points) to 24 s (bands at 42 k-points) on 16 vCPUs, summing to 47 s.", "B3LYP single point with band energies (42 atoms, 3×3×3 k-mesh, bands at 3 k-points): 50 s on 16 vCPUs (AMD EPYC).", "Together these used 63 vCPU-minutes."]}}